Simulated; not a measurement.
{"film": "amorphous In–Ga oxide (In:Ga = 1:1)", "defect": "an oxygen vacancy", "method": "Plane-wave PAW DFT in VASP 6.6.1, with the potentials In_d, Ga_d_GW, Zn, O and H, at 450 eV, in a periodic amorphous cell of about 72 metal atoms, made self-consistent at the one k-point (¼, ¼, ¼). Each run begins with a rough one in PBEsol, which in a charged cell gives a BRMIX warning, as it starts from neutral atoms. Every run is a single point at a structure that r²SCAN relaxed in our DFT code, in a cell that a learned potential had quenched. A defect's structure is a minimum from a search about one site. It needn't be the lowest there, nor its charge the stable one. The cell has one defect for about 100 O, and a uniform background cancels any charge. Its O are matched to the perfect film's by the least movement, which also names any vacant site, and a distance from the defect is from the nearest of that site and its H. The O K edge is the absorption of X-rays by one O's 1s electron, in the dipole approximation, as the mean of three polarisations. The cell is made self-consistent, without spin, with a whole 1s electron or half of one taken from that O and from the cell, in the meta-GGA r²SCAN or LAK. With that density held, the empty levels are found at four special k-points. A line's energy is its level, plus the cost in total energy of the whole hole in the same functional, plus one constant for each method, which puts crystalline ZnO's highest peak at 537.6 eV, the median of seven published spectra, which span 1.1 eV. Lines are Gaussians, 1 eV wide at half height, and there are no vibrations or excitations of a second electron. Everything is for 528 to 548 eV. The edge is where the cross-section first reaches 0.25 Mb, the mean energy is weighted by it, and a peak is a maximum that stands out by 3% of the highest. An initial-state shift is the depth of r²SCAN's 1s level with no hole, less the mean in the perfect cell. For that, the levels of the half of the atoms that lie furthest from the defect are aligned with the perfect cell's. The O is the hydroxyl's, or at a vacancy the one within 4 Å whose level the vacancy changes most, up or down. It's compared with the O at the same site of the perfect film. A film's spectrum would be the mean over all its O. The initial-state shifts aren't corrected for the charged defect's periodic images or background. In, Ga and Zn count as bonded to O within 2.65, 2.35 and 2.5 Å, and to H within 2.45, 2.2 and 2.25, and H to O within 1.3.", "film's_making": "The film is modelled by 8 cubic, periodic and stoichiometric cells of 180 atoms, with no surface and no hydrogen of their own. A learned potential cooled each from a melt, at 10 K/ps from 1,900 to 700 K, at no pressure. r²SCAN relaxed the cells to zero pressure, though a cube keeps a shear stress of about 1 GPa, and aged them: it put a vacancy (neutral, and +2) or a proton at each O, or a hydride beside each metal atom, relaxed, undid that and relaxed again, and kept any form that was over 0.04 eV lower with no O–O or metal–metal bond. A wider search can still find lower ones. A sputtered or ALD film isn't made so, and its structure may differ.", "known_errors": "At three sites in r²SCAN with a whole hole, a 3×3×3 mesh in place of the four k-points changed the cross-section by 1% on average, and moved the edge and peaks by at most 0.1 eV, though a faint peak can come or go. No larger cell was tried, and no second code has repeated a spectrum.", "lab_check": "Six measured peaks of crystalline β-Ga₂O₃, In₂O₃ and Mg(OH)₂ were compared with our nearest ones. On the scale that we had fixed beforehand, from the highest peaks of ZnO and MgO, r²SCAN's with a whole hole were 1.0 eV off on average, or 30% of the peaks' spacing, which misses our bar of 15%. That matched different peaks of MgO, so after seeing the spectra we set the scale here on ZnO alone. On it the miss is 0.5 eV (15%) with a whole hole in either functional, which is no fresh test. Half a hole does as well on the oxides, but gives no separate first peak in the hydroxide. The heights weren't checked, and we found no measured spectrum of a film like these or of a defect.", "series": "O K edges: oxygen vacancies in amorphous In–Ga oxide (In:Ga = 1:1)", "cell": {"name": "cell 3, site 133", "atoms_with_no_defect": "In36 Ga36 O108", "side_Å": 13.2, "film's_density_g/cm³": 6.02}, "charge": "+2", "metals_about_the_vacant_site_in_the_perfect_film": "In2Ga", "atoms_within_4_Å_of_the_defect_or_described_below,_by_their_numbers_in_this_cell,_xyz_in_Å": "the vacant site: 0.00 0.00 0.00; O 77: 1.11 -0.86 1.68; In 26: 1.26 1.25 1.29; In 12: 0.83 -1.21 -1.63; Ga 41: -2.03 -1.02 0.24; O 159: -0.99 -1.96 -0.96; O 140: -2.39 0.65 -0.58; O 78: -1.69 -0.96 2.01; O 174: 0.63 2.89 0.03; O 143: -0.69 -0.04 -3.06; O 135: 2.50 -1.91 -0.48; O 92: 3.05 1.04 0.21; O 151: 2.12 0.18 -2.60; O 95: 0.15 1.83 2.88; Ga 52: 2.72 -1.69 1.31; Ga 61: -2.35 0.62 -2.48; In 24: -0.09 -2.20 2.91; Ga 43: 3.43 1.05 -1.60", "O": "atom 159", "is": "the most changed O within 4 Å", "neighbours_(and_how_many_O_each_metal_has)": "Ga at 1.84 Å (4 O), Ga at 1.92 Å (4 O), In at 2.09 Å (5 O)", "from_the_defect_Å": 2.4, "in_the_perfect_film": "Ga at 1.81 Å (4 O), Ga at 1.89 Å (5 O), In at 2.16 Å (6 O)", "moved_from_there_Å": 0.18, "initial-state_shift_in_r²SCAN_eV": 0.98, "of_which_the_change_from_the_perfect_film_eV": 1.07, "absorption_in_the_perfect_film": {"cross-section_in_Mb_at_every_0.5_eV_from_528_eV": {"r²SCAN, whole hole": "0.00 0.00 0.00 0.00 0.00 0.00 0.02 0.05 0.12 0.22 0.37 0.57 0.76 0.99 1.12 1.18 1.16 0.93 0.76 0.68 0.62 0.64 0.76 0.83 0.73 0.57 0.46 0.41 0.37 0.34 0.34 0.32 0.29 0.29 0.31 0.32 0.31 0.33 0.35 0.36 0.39", "r²SCAN, half a hole": "0.00 0.00 0.00 0.00 0.00 0.01 0.04 0.09 0.15 0.21 0.28 0.37 0.58 0.84 1.03 1.21 1.20 1.04 0.97 0.87 0.79 0.82 0.96 1.07 1.00 0.78 0.64 0.56 0.48 0.47 0.44 0.38 0.35 0.36 0.36 0.36 0.37 0.38 0.39 0.41 0.43", "LAK, whole hole": "0.00 0.00 0.00 0.00 0.00 0.00 0.02 0.06 0.13 0.23 0.38 0.56 0.74 0.99 1.17 1.24 1.17 0.88 0.68 0.61 0.57 0.61 0.71 0.78 0.70 0.56 0.45 0.39 0.36 0.33 0.33 0.32 0.29 0.29 0.31 0.32 0.31 0.33 0.34 0.35 0.38"}, "peaks_in_eV_(and_Mb)": {"r²SCAN, whole hole": "535.7 (1.20), 539.4 (0.83)", "r²SCAN, half a hole": "535.7 (1.24), 539.6 (1.08)", "LAK, whole hole": "535.6 (1.24), 539.5 (0.78)"}, "edge_eV": {"r²SCAN, whole hole": 532.61, "r²SCAN, half a hole": 532.82, "LAK, whole hole": 532.58}, "mean_energy_eV": {"r²SCAN, whole hole": 538.68, "r²SCAN, half a hole": 539.07, "LAK, whole hole": 538.64}}, "absorption_with_the_defect": {"cross-section_in_Mb_at_every_0.5_eV_from_528_eV": {"r²SCAN, whole hole": "0.00 0.00 0.00 0.00 0.00 0.01 0.08 0.20 0.22 0.29 0.49 0.71 0.88 0.98 1.00 0.96 0.82 0.80 0.82 0.74 0.73 0.78 0.73 0.66 0.64 0.62 0.52 0.43 0.38 0.35 0.34 0.32 0.30 0.26 0.25 0.30 0.31 0.30 0.31 0.35 0.39", "r²SCAN, half a hole": "0.00 0.00 0.00 0.00 0.00 0.02 0.12 0.23 0.28 0.33 0.40 0.49 0.62 0.84 1.04 1.12 1.07 1.00 0.86 0.82 0.91 0.93 0.89 0.91 0.92 0.82 0.68 0.57 0.51 0.48 0.45 0.41 0.34 0.29 0.32 0.34 0.34 0.34 0.37 0.41 0.43", "LAK, whole hole": "0.00 0.00 0.00 0.00 0.00 0.02 0.13 0.21 0.19 0.29 0.50 0.71 0.85 0.96 1.00 0.95 0.82 0.83 0.83 0.69 0.66 0.72 0.69 0.62 0.60 0.59 0.52 0.43 0.37 0.33 0.32 0.31 0.29 0.26 0.26 0.29 0.31 0.30 0.32 0.35 0.39"}, "peaks_in_eV_(and_Mb)": {"r²SCAN, whole hole": "534.9 (1.00), 536.8 (0.82), 538.5 (0.78)", "r²SCAN, half a hole": "535.5 (1.12), 538.3 (0.94), 539.8 (0.93)", "LAK, whole hole": "535.0 (1.00), 536.7 (0.85), 538.6 (0.72)"}, "edge_eV": {"r²SCAN, whole hole": 532.32, "r²SCAN, half a hole": 531.65, "LAK, whole hole": 532.36}, "mean_energy_eV": {"r²SCAN, whole hole": 538.47, "r²SCAN, half a hole": 538.82, "LAK, whole hole": 538.43}}, "change_from_the_perfect_film_eV": {"edge": {"r²SCAN, whole hole": -0.29, "r²SCAN, half a hole": -1.17, "LAK, whole hole": -0.22}, "mean energy": {"r²SCAN, whole hole": -0.21, "r²SCAN, half a hole": -0.25, "LAK, whole hole": -0.21}}, "run_times": ["r²SCAN ground state, with core levels and field gradients, in VASP, 2 runs (179 to 180 atoms): 501 to 634 s each on 16 vCPUs (Intel Xeon).", "r²SCAN single point with a core hole, and its absorption at that density, in VASP, 2 runs (179 to 180 atoms): 2,420 to 3,340 s each on 16 vCPUs (AMD EPYC, Intel Xeon).", "r²SCAN single point with half a core hole, and its absorption at that density, in VASP, 2 runs (179 to 180 atoms): 1,794 to 2,489 s each on 16 vCPUs (AMD EPYC, Intel Xeon).", "LAK single point with a core hole, and its absorption at that density, in VASP, 2 runs (179 to 180 atoms): 2,615 to 2,702 s each on 16 vCPUs (AMD EPYC).", "LAK ground state, with core levels and field gradients, in VASP, 2 runs (179 to 180 atoms): 693 to 732 s each on 16 vCPUs (Intel Xeon)."]}